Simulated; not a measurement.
{"formula": "C10H10N2O6", "space_group": "P2_1/c", "property": "relaxed structure and formation energy", "method": {"name": "r²SCAN+rVV10", "program": "dft", "known_error": "On molecular and organic crystals with hydrogen in our tests, none with a Hubbard U, it put 14 formation energies 0.1 eV per atom below their measured enthalpies, and made volumes 5% too small, on average. Its competing phases and elements may have used any of our builds. Put on one zero, their energies agreed within 0.13 meV per atom in nine of ten, but about one magnetic run in fifty ended in another state."}, "notes": ["The hull is built from a list of measured and predicted phases of these elements, in the same method. Most of those were relaxed by a learned potential and then loosely by DFT, which in a few left the potential's cell as it was.", "The formation energy leaves out zero-point energy, which matters with so much hydrogen, and in our tests those of compounds rich in N–H bonds lay 0.06 to 0.19 eV per atom below their measured enthalpies.", "The cohesive energy is relative to free atoms, and not to free molecules.", "An organic compound can lie far above the hull and still keep, since its bonds change only over high barriers.", "The groups are judged by their atoms' distances, and leave out bonds to metals.", "A label such as C1 counts that element's sites, in the structure's order.", "The formation energy is relative to graphite, H₂ molecules, O₂ molecules and N₂ molecules."], "caution": "Some of these results are doubtful; see the notes after them.", "values": {"formation_energy_eV_per_atom": -0.463, "energy_above_hull_meV_per_atom": 226, "cohesive_energy_eV_per_atom": 5.0, "band_gap_eV": 1.76, "gap_is_direct": false, "least_direct_gap_eV": 1.77, "density_g_per_cm3": 1.72, "volume_Å3_per_atom": 8.75, "magnetic_order": "none", "covalent_groups_of_non_metals_per_formula_unit": {"C6H4O4": 1, "C4H6N2O2": 1}, "dimensions_of_bonding": 0, "is_polar": false, "nearest_neighbours_Å": {"H–O": 1.01, "H–N": 1.03, "C–H": 1.08, "C–O": 1.23}, "neighbours": {"C1": "1 H at 1.08 Å and 2 C at 1.36 and 1.43 Å (C–C–C 121°)", "C2 and C3": "1 O at 1.23 to 1.31 Å and 2 C at 1.36 to 1.51 Å", "C4": "2 H at 1.09 and 1.10 Å (106° apart), 1 N at 1.45 Å and 1 C at 1.50 Å (N–C–C 115°)", "C5": "1 O at 1.25 Å, 1 N at 1.32 Å (O–C–N 122°) and 1 C at 1.50 Å", "H1, H3 and H4": "1 C at 1.08 to 1.10 Å", "H2": "1 O at 1.01 Å, facing 1 O at 1.66 Å (O–H···O 157°)", "H5": "1 N at 1.03 Å, facing 1 O at 1.91 Å (N–H···O 167°)", "O1": "1 H at 1.01 Å and 1 C at 1.31 Å", "O2 and O3": "1 C at 1.23 to 1.25 Å", "N": "1 H at 1.03 Å and 2 C at 1.32 and 1.45 Å (C–N–C 126°)"}, "lowest_mixture_of_other_formulas": [{"formula": "NH4HCO3", "space_group": "Pccn", "share_of_atoms": 0.714, "formation_energy_eV_per_atom": -0.965, "structure_is_from": "the Materials Project"}, {"formula": "C", "share_of_atoms": 0.286}], "energy_above_that_mixture_meV_per_atom": 226}, "measured": ["Measured at 90 K: a = 12.080 Å, b = 6.278 Å, c = 6.788 Å and β = 95.02° (Luo and Palmore, Crystal Growth & Design, 2002; COD 4505819). The relaxed volume is 4.5% smaller. In the measured cell, the relaxed fractional coordinates put every atom but H within 0.07 Å of its measured place, and every H within 0.39 Å. A measured place of H is often rough, above all where it was found with X-rays, which hardly see H and put it too near the atom that it is bonded to.", "Measured: volume 10.02 Å³/atom (293 K, diffraction).", "Measured: volume 9.79 Å³/atom (120 K, diffraction)."], "structure": {"cell": {"a": 11.871, "b": 6.274, "c": 6.59, "beta": 93.85}, "sites": [["C", "4e", 0.0208, 0.215, 0.0727], ["C", "4e", 0.0857, 0.6351, 0.4325], ["C", "4e", 0.1119, 0.0878, 0.009], ["C", "4e", 0.3815, 0.0184, 0.431], ["C", "4e", 0.44, 0.6928, 0.9515], ["H", "4e", 0.039, 0.1235, 0.6223], ["H", "4e", 0.245, 0.6699, 0.3899], ["H", "4e", 0.3099, 0.0152, 0.5269], ["H", "4e", 0.3451, 0.0333, 0.2745], ["H", "4e", 0.4171, 0.1508, 0.9649], ["O", "4e", 0.1702, 0.7458, 0.3688], ["O", "4e", 0.2105, 0.1487, 0.0109], ["O", "4e", 0.3844, 0.642, 0.407], ["N", "4e", 0.4521, 0.2006, 0.4843]], "relaxed_in": "r²SCAN+rVV10", "before_relaxation": {"source": "a measured one from the Crystallography Open Database", "space_group": "P2_1/c", "cell": {"a": 12.08, "b": 6.278, "c": 6.788, "beta": 95.02}, "sites": [["C", "4e", 0.0209, 0.2139, 0.0745], ["C", "4e", 0.0839, 0.6371, 0.4337], ["C", "4e", 0.111, 0.0866, 0.0123], ["C", "4e", 0.3828, 0.0196, 0.4297], ["C", "4e", 0.4396, 0.6935, 0.9535], ["H", "4e", 0.047, 0.166, 0.632], ["H", "4e", 0.239, 0.666, 0.413], ["H", "4e", 0.323, 0.033, 0.513], ["H", "4e", 0.353, 0.022, 0.284], ["H", "4e", 0.438, 0.189, 0.993], ["O", "4e", 0.1683, 0.7488, 0.3733], ["O", "4e", 0.2075, 0.1459, 0.0181], ["O", "4e", 0.3834, 0.6427, 0.4117], ["N", "4e", 0.4536, 0.2021, 0.4817]]}}, "notes_on_the_results": {"notes": ["DFT reaches this structure both by itself and after a learned potential has taken the relaxation's first steps. No distortion of lower symmetry was looked for, except any that an order of spins or orbitals brings, so the crystal may be unstable against one.", "The strongest bonds, judged by their lengths, form separate C₆H₄O₄ and C₄H₆O₂N₂ groups, and the shortest contact between those is H–O at 1.66 Å. Between atoms other than H it is O–O at 2.62 Å.", "Another structure of this formula, a measured one (COD 2223524) in space group P2_1/c too, made of separate C₅H₅O₃N molecules, lies 43 meV per atom below the crystal. That structure has a formation energy of −0.506 eV per atom and 9.2 Å³ per atom, and is listed with 56 atoms in its primitive cell. On its own mesh of k-points, that structure's gap is 3.7 eV in r²SCAN+rVV10.", "No moments survive from a start with parallel spins.", "The band gap is indirect, from the zone-boundary point k = (0.5, 0, 0) to Γ. At their nearest, the two edges' k-points lie 0.27 Å⁻¹ apart. The least direct gap lies at Γ. Here k is in the reciprocal axes of the conventional cell.", "In our tests on crystals of molecules, so narrow a gap in r²SCAN+rVV10 was typically 25 to 40% narrower than HSE06's, which may itself be too narrow."]}, "run_times": {"relaxation_and_ground_state": ["The learned potential PET-MAD, first guess at the structure, which DFT may not use (56 atoms): 23 s on 4 vCPUs (AMD EPYC).", "r²SCAN+rVV10 single point, 2 runs (56 atoms, 18 k-points, spin-polarised): 8 to 11 s each on 16 vCPUs.", "r²SCAN+rVV10 relaxation, 5 runs (56 atoms): from 6 s (18 k-points, 2 steps) to 35 s (18 k-points, 15 steps) on 16 vCPUs, summing to 94 s.", "r²SCAN+rVV10 single point with band energies, 2 runs (56 atoms, 18 k-points): 8 s (bands at 20 k-points) and 30 s (bands at 73 k-points) on 16 vCPUs (Intel Xeon).", "Together these used 42 vCPU-minutes."]}}